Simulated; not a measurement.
{"property": "adsorption energy", "adsorbate": "SiF4", "adsorbate_name": "silicon tetrafluoride", "adsorbate_formula": "F4Si", "surface": "bare θ-TaN(0001), ending in Ta", "series": ["Adsorption of the compounds SiX4 on bare θ-TaN(0001), ending in Ta, changing the ligands", "Adsorption of the compounds MF4 on bare θ-TaN(0001), ending in Ta, changing the central atom M"], "definition": "The energy of the slab with one adsorbate, less those of the relaxed clean slab and the free adsorbate, so that a negative one means binding. It has no zero-point, thermal or spin–orbit term.", "method": "Plane-wave PAW DFT, with a dipole correction and Gaussian smearing of 0.2 eV, extrapolated to none. r²SCAN+rVV10 relaxed the slabs at a cutoff of 570 eV with a shifted 2×2 mesh, and their energies are single points with a shifted 3×3 mesh. rev-vdW-DF2 and vdW-DF2 each relaxed the lowest structure and its references again, with no search of its own (so a looser form may be lower in it) and with the slab scaled to its own lattice, at 510 eV (570 for vdW-DF2). The free adsorbate is in a box, at Γ with 0.01 eV of smearing. The DFT code's cutoffs are the middle of a smooth edge, and its single points have its search for lower electronic states. The slab's runs have no spin.", "slab": "The slab was cut from the bulk crystal, with 7 atomic layers, and Ta outermost on both sides. The lowest 3 are held at the bulk's places. Its cell has 48 Ta and 36 N, and one adsorbate on one side, which is 1.12 per nm².", "search": "The learned potential PET-MAD with D3 and another learned potential proposed poses from 208 starts and 48 further moves. DFT took a few steps in 10 trials, and went on to relax 3. The search was for the whole molecule, and didn't look for its reactions, whose products may lie much lower. Starts were put in contact, so a barrier may lie between the gas and a structure here.", "known_errors": "Against 5 measured energies of small molecules on RuO₂, IrO₂ and TiN, r²SCAN+rVV10 failed our check. It missed them by 0.47 eV on average (41% of their mean), mostly binding too strongly. The other methods' errors in the energies were 31% in rev-vdW-DF2, 17% in vdW-DF2 and 36% in RPBE. None of those adsorbates had F or Si. Against the RPA on its own structures, on Cu, Ru, Mo and TiN, r²SCAN+rVV10 bound molecules more strongly by 0.42 eV on average (44%, in 38 cases), and atoms and radicals by 0.45 eV (12%, in 17). rev-vdW-DF2 did so by 21% and 13%. In 70 random cases, two searches that were at least as thorough as this one differed by over 0.05 eV in five (by up to 1.2 eV, or about 50%), and in a sixth only one of them found a minimum with the molecule whole. So a lower structure is missed in a few per cent or more. In 25 cases, 1.3 to 2 times the area moved the energy by 0.02 eV on average (1%), and 0.19 at most. On ten metallic faces two more held layers moved CO's and O's energies by 0.06 eV on average (2%), and by 0.13 at most.", "notes": ["θ-TaN has the structure of WC, and isn't the usual hexagonal phase, ε. Barrier films are mostly cubic or amorphous.", "The energies here count from a higher, metastable form."], "adsorption_energy_eV": {"r²SCAN+rVV10": -1.23, "rev-vdW-DF2": -0.94, "vdW-DF2": -0.56}, "agreement": "The 3 functionals agree on the sign. They span 0.67 eV, or 54% of r²SCAN+rVV10's value.", "lower_product_from_another_start": {"about": "So in r²SCAN+rVV10 the whole adsorbate is at best metastable. The barrier to this wasn't calculated and may be high, and other products may lie lower.", "binding": "It is split into F3Si (bonded to the surface's Ta) and F (bonded to the surface's Ta). Within the adsorbate 1 Si–F bond opened.", "energy_from_the_same_zero_eV": {"r²SCAN+rVV10": -2.46, "rev-vdW-DF2": -2.07, "vdW-DF2": -1.79}}, "log10_of_the_desorption_rate_per_s": {"about": "Only an estimate, which takes the binding energy for the barrier. Its prefactor of 1e16 per second is assumed, and could be off by two or three powers of ten. Each 0.1 eV of error in the energy is about another, and r²SCAN+rVV10 mostly binds too strongly, so the true rate is probably higher, and may lie outside the range. A reaction may come first.", "150 °C": {"r²SCAN+rVV10": 1, "range_over_the_functionals": [1, 9]}, "300 °C": {"r²SCAN+rVV10": 5, "range_over_the_functionals": [5, 11]}}, "in_r²SCAN+rVV10": {"geometry": {"about": "A bond here is a distance within 0.4 Å of the sum of two covalent radii, or 0.3 Å with H.", "binding": "3 of its F are each bonded to 1 Ta of the surface.", "bonds_to_the_surface": {"adsorbate F (which had bonds to 1 Si) to surface Ta (which had 3 N among its neighbours)": {"ang": [2.19, 2.19, 2.28], "bond_index_ICOBI": [0.29, 0.29, 0.24]}}, "height_of_its_lowest_F_over_the_outermost_Ta_ang": 2.17, "its_most_changed_bonds_free_and_adsorbed_ang": {"Si–F": [[1.559, 1.742], [1.559, 1.74], [1.559, 1.682], [1.559, 1.579]]}, "largest_move_in_the_slab_but_for_H_ang": {"Ta": 0.1}, "shortest_distance_to_its_periodic_images_ang": 7.35}, "parts_of_the_energy_eV": {"straining_the_slab": 0.19, "straining_the_adsorbate": 3.67, "joining_the_two_in_those_shapes": -5.09}, "rVV10's_term_within_the_whole_eV": -0.37, "bader_charges_e": {"net_on_the_adsorbate's_atoms": -1.24, "at_its_closest_bonds_before_and_after": {"adsorbate F (which had bonds to 1 Si)": [-0.85, -0.86], "surface Ta (which had 3 N among its neighbours)": [0.79, 1.11]}}, "dipole_of_the_free_adsorbate_debye": 0.0, "work_function_clean_and_covered_eV": [5.23, 5.39], "d_band_centre_of_the_clean_site_from_the_fermi_level_eV": {"Ta": 1.42}, "vibrations": {"about": "Harmonic and unscaled. The slab is fixed. Modes against the surface are rough, and those under 100 cm⁻¹ aren't listed.", "free_per_cm": [1028, 1026, 1025, 790, 381, 380, 380, 260, 259], "adsorbed_per_cm": [927, 651, 615, 479, 451, 436, 313, 313, 245, 215, 200, 139, 122], "change_of_zero_point_energy_on_adsorption_eV": -0.02}, "other_relaxed_structures": [{"binding": "3 of its F are each bonded to 1 Ta of the surface.", "closest_bonds": ["adsorbate F (which had bonds to 1 Si) to surface Ta (which had 3 N among its neighbours), 2.19 Å", "adsorbate F (which had bonds to 1 Si) to surface Ta (which had 3 N among its neighbours), 2.19 Å"], "energy_from_the_same_zero_eV": -1.14}], "structure": {"about": "In Å, from the slab's nearest atom, with z along the outward normal.", "cell_ang": [[10.15, 0.0, 0.0], [-5.075, 8.79, 0.0], [0.0, 0.0, 26.0]], "adsorbate": ["Si 1.04 -1.19 2.18", "F -0.46 -0.30 2.12", "F 2.56 -2.04 2.12", "F 1.31 -0.71 3.66", "F 0.19 -2.65 2.26"], "nearest_atoms_of_the_slab": ["Ta 0.00 0.00 0.00", "Ta 2.58 -1.49 0.00", "Ta -0.02 -3.03 0.02", "Ta -2.56 -1.49 -0.06", "Ta 2.57 -4.45 -0.06", "Ta -2.56 1.47 -0.07", "Ta 5.13 -2.97 -0.07", "N 0.86 -1.50 -1.47", "Ta 2.54 1.42 -0.06", "N -1.69 -0.02 -1.52", "N 3.41 -2.97 -1.52"]}}, "as_the_other_functionals_relaxed_it": {"rev-vdW-DF2": {"lattice_longer_by_percent": 0.3, "bond_from_its_F_to_Ta_ang": 2.21}, "vdW-DF2": {"lattice_longer_by_percent": 2.7, "bond_from_its_F_to_Ta_ang": 2.25}}, "orbital_levels_from_the_vacuum_eV": {"about": "An empty level within 1.2 eV of the vacuum is left out.", "r²SCAN+rVV10": {"free_adsorbate": {"highest_filled": -11.15}}}, "runs_below": "They are those on the slab with its adsorbate, and any that ran out of memory. The references' had like inputs, and are left out with their warnings. The first steps were stopped after six on purpose, which the DFT code can call a failure.", "run_times": ["relaxations with a learned potential, and not DFT (89 atoms): 12 s on one shared H100.", "search for poses with the learned potential PET-MAD-S 1.6.0 and D3 (89 atoms): 690 s on 16 vCPUs (Intel Xeon).", "r²SCAN+rVV10 first steps from several poses in the DFT code, 3 runs (89 atoms): 935 to 1,514 s each on 8 vCPUs (Intel Xeon).", "r²SCAN+rVV10 relaxation, 2 runs (89 atoms): 189 to 654 s each on 8 vCPUs (AMD EPYC, Intel Xeon).", "r²SCAN+rVV10 forces at displaced structures, for vibrations, in the DFT code (89 atoms): 4,354 s on 8 vCPUs (Intel Xeon).", "run in the DFT code that needed more memory, 2 runs: 405 to 1,619 s each on 8 vCPUs (AMD EPYC, Intel Xeon).", "r²SCAN+rVV10 single point (89 atoms): 387 s on 16 vCPUs (AMD EPYC).", "r²SCAN+rVV10 single point, 2 runs (89 atoms): 524 to 725 s each on 8 vCPUs (AMD EPYC).", "rev-vdW-DF2 relaxation, 2 runs (89 atoms): 197 to 258 s each on 8 vCPUs (AMD EPYC).", "rev-vdW-DF2 single point, 2 runs (89 atoms): 146 s each on 8 vCPUs (AMD EPYC).", "vdW-DF2 relaxation, 2 runs (89 atoms): 341 to 908 s each on 8 vCPUs (Intel Xeon).", "vdW-DF2 single point, 2 runs (89 atoms): 150 to 168 s each on 8 vCPUs (AMD EPYC)."]}